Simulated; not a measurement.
{"formula": "Sc5Ir2In4", "space_group": "Pbam", "property": "relaxed structure and formation energy", "method": {"name": "r²SCAN", "program": "dft", "known_error": "On alloys and other crystals with few anions or none in our tests, it missed measured formation enthalpies by 0.05 eV per atom and volumes by 1.5% on average. Its competing phases and elements may have used any of our builds. Put on one zero, their energies agreed within 0.13 meV per atom in nine of ten, but about one magnetic run in fifty ended in another state."}, "notes": ["A learned potential took the relaxation's first steps, and DFT finished it. No distortion of lower symmetry was looked for, except any that an order of spins or orbitals brings, so the crystal may be unstable against one.", "The values with spin–orbit coupling rest on a further run, with no atom moved. All the others leave it out.", "The hull is built from a list of measured and predicted phases of these elements, in the same method. Most of those were relaxed by a learned potential and then loosely by DFT, which in a few left the potential's cell as it was.", "In our tests the cohesive energies of 22 transition metals missed by 0.4 eV per atom on average, and a compound carries its elements' errors in proportion.", "The states at the Fermi level are averaged over about 0.1 eV.", "A label such as Sc1 counts that element's sites, in the structure's order.", "The formation energy is relative to hcp Sc (ferromagnetic in r²SCAN, unlike the real metal; the moments lower that metal by about 40 meV per Sc atom), fcc Ir and tetragonal In.", "Our list of phases has no other structure of this formula, so none was compared."], "values": {"formation_energy_eV_per_atom": -0.779, "energy_above_hull_meV_per_atom": 0, "cohesive_energy_eV_per_atom": 4.78, "band_gap_eV": 0.0, "states_at_fermi_level_per_eV_per_atom": 0.44, "unenhanced_sommerfeld_coefficient_mJ_per_K2_per_mol_of_atoms": 1.04, "density_g_per_cm3": 7.88, "volume_Å3_per_atom": 20.48, "magnetic_order": "none", "list_of_orders": [{"order": "parallel spins (0.2 μB on Sc)", "energy_meV_per_magnetic_atom": -4.4}, {"order": "spins opposed in none of the Sc1–Sc1 pairs at 7.78 Å and all at 9.68 Å (0.2 μB on Sc)", "energy_meV_per_magnetic_atom": -3.5}, {"order": "no moments", "energy_meV_per_magnetic_atom": 0}], "formation_energy_with_spin_orbit_eV_per_atom": -0.776, "band_gap_with_spin_orbit_eV": 0.0, "states_at_fermi_level_with_spin_orbit_per_eV_per_atom": 0.44, "dimensions_of_bonding": 3, "is_polar": false, "nearest_neighbours_Å": {"Sc–Ir": 2.64, "Ir–In": 2.89, "Sc–In": 3.05}, "neighbours": {"Sc1": "8 In (4 at 3.06 and 4 at 3.15 Å) and 4 Sc at 3.28 Å [cuboctahedron]", "Sc2": "2 Ir at 2.64 Å (77° apart), 6 In (2 at 3.05, 2 at 3.10 and 2 at 3.22 Å) and 5 Sc (3 at 3.28 and 2 at 3.56 Å)", "Sc3": "4 Ir at 2.78 Å, 6 In (2 at 3.13, 2 at 3.21 and 2 at 3.25 Å) and 3 Sc (2 at 3.28 and 1 at 3.56 Å)", "Ir": "6 Sc (2 at 2.64 and 4 at 2.78 Å) and 3 In (1 at 2.89, 1 at 2.91 and 1 at 3.19 Å)", "In1": "2 Ir at 2.89 and 3.19 Å, 8 Sc at 3.10 to 3.25 Å and 3 In (1 at 3.17 and 2 at 3.28 Å)", "In2": "1 Ir at 2.91 Å, 8 Sc at 3.05 to 3.22 Å and 3 In (1 at 3.17 and 2 at 3.28 Å) [anticuboctahedron]"}, "shortest_distances_of_other_pairs_Å": {"Ir–Ir": 3.28}, "lowest_mixture_of_other_formulas": [{"formula": "Sc11Ir4In9", "space_group": "Cmmm", "share_of_atoms": 0.919, "formation_energy_eV_per_atom": -0.758, "structure_is_from": "Alexandria"}, {"formula": "Sc3Ir2In4", "space_group": "P-6", "share_of_atoms": 0.043, "formation_energy_eV_per_atom": -0.7, "structure_is_from": "our own calculations"}, {"formula": "ScIr", "space_group": "Pm-3m", "share_of_atoms": 0.038, "formation_energy_eV_per_atom": -1.122, "structure_is_from": "the Materials Project"}], "energy_above_that_mixture_meV_per_atom": -10}, "structure": {"cell": {"a": 7.759, "b": 17.701, "c": 3.28}, "sites": [["Sc", "2a", 0, 0, 0], ["Sc", "4g", 0.1243, 0.4155, 0], ["Sc", "4g", 0.2484, 0.7224, 0], ["Ir", "4h", 0.0336, 0.3056, 0.5], ["In", "4h", 0.0693, 0.8513, 0.5], ["In", "4h", 0.2053, 0.568, 0.5]], "relaxed_in": "r²SCAN", "before_relaxation": {"source": "a guess, made by putting other elements into another crystal's structure, and relaxing or resizing it with learned potentials", "space_group": "Pbam", "cell": {"a": 7.741, "b": 17.707, "c": 3.312}, "sites": [["Sc", "2a", 0, 0, 0], ["Sc", "4g", 0.1212, 0.4147, 0], ["Sc", "4g", 0.2476, 0.7236, 0], ["Ir", "4h", 0.0306, 0.305, 0.5], ["In", "4h", 0.0681, 0.8519, 0.5], ["In", "4h", 0.2059, 0.5659, 0.5]]}}, "notes_on_the_results": {"notes": ["The relaxed crystal is itself among the listed phases, one built by analogy with a form of Sc₅Rh₂In₄.", "This is the lowest state found from 12 collinear starts. The list's distances and energies, per magnetic atom, are from rougher runs with fewer k-points, on the structure relaxed from parallel spins. With the two compared states relaxed and with the full k-points, this state lies 0.4 meV per magnetic atom below parallel spins. The atoms that count as magnetic here are 1/5 of the Sc."]}, "run_times": {"relaxation_and_ground_state": ["The learned potential PET-MAD, first guess at the structure, which DFT may not use (22 atoms): 14 s on 4 vCPUs (AMD EPYC).", "r²SCAN single point, 4 runs (22 atoms): from 36 s to 52 s (both of those: 72 k-points, light settings) on 4 vCPUs (Intel Xeon), summing to 3.1 min.", "r²SCAN single point, 18 runs: from 11 s (22 atoms, 96 k-points, light settings) to 5.4 min (44 atoms, 40 k-points, spin-polarised, light settings) on 16 vCPUs, summing to 26 min.", "r²SCAN relaxation, 5 runs (22 atoms): from 44 s (96 k-points, spin-polarised, 5 steps) to 5.0 min (200 k-points, spin-polarised, 4 steps) on 16 vCPUs, summing to 10 min.", "r²SCAN single point with band energies (22 atoms, 112 k-points, bands at 126 k-points): 51 s on 16 vCPUs (Intel Xeon).", "r²SCAN single point with density of states (22 atoms, 42 k-points, 336-point k-mesh for the density of states): 27 s on 16 vCPUs (Intel Xeon).", "r²SCAN+SOC single point with density of states (22 atoms, 42 k-points, 336-point k-mesh for the density of states): 1.8 min on 16 vCPUs (Intel Xeon).", "Together these used 11 vCPU-hours."]}}